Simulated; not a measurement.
{"formula": "CaSeO4", "space_group": "I4_1/a", "property": "doping limits", "method": {"name": "r²SCAN supercells of the charged native defects, at one k-point, corrected for their size, and set against HSE06's band edges", "program": "VASP 6.6.1, with our DFT code for the band edges and the permittivity, and pydefect 0.10.1 for the correction", "known_error": "Where two crystals' limits differed by 0.75 eV or more, the one with the lower value had reached the higher measured carrier density in 26 of 26 p-type pairs, mostly against three oxides, and 36 of 47 n-type ones, and in wide gaps the limits can be too hopeful by 0.7 eV or more."}, "notes": ["The limits are from vacancies of Ca, Se and O; the vacancy of a whole SeO₄ ion; interstitial Ca, Se and O; the antisites O on Ca, O on Se, Ca on O, Se on O and Se on Ca. Net charges are in brackets, with any spin. With its electrons paired, each is taken at its usual charges, or, if it has none, at growing charges of both signs, up to one that is too great for it, and beyond 4 only as far as its ions' full charges lead. Unpaired electrons are tried where one of those states has a level for them. A listed state needn't be the defect's stable one anywhere in the gap, and at a high charge may include carriers that the host traps beside it. No molecular ion was calculated as an interstitial. The supercell has 60 atoms, and its images lie 9.9 Å apart. There, at one mean-value k-point, away from Γ, VASP relaxed 92 defect structures with PBEsol, and then, with r²SCAN, each defect's best at each charge that it held. A relaxation stops, often at its first step in the second functional, once it is predicted to gain under 4 meV more in the first or 8 meV in the second, and that gain is counted. One that runs out of steps may have up to 50 meV left. The size correction (after Kumagai and Oba) uses a static permittivity of 8.7 to 10.1 by axis.", "A limit is the Fermi level at which the first of these native defects costs nothing, and says nothing of whether a dopant dissolves or is shallow.", "The remaining notes are on the crystal's structure and ground state.", "The gap in r²SCAN is typically 20 to 30% too narrow, by our tests."], "caution": "Some of these results are doubtful; see the notes after them.", "values": {"host_band_gap_eV": 5.78, "p_type_limit_above_valence_band_eV": 1.88, "n_type_limit_below_conduction_band_eV": 1.18, "growth_for_these_limits": "the one that needs the least gas", "are_only_lower_bounds": true}, "structure": {"origin_choice": 2, "cell": {"a": 5.055, "c": 11.631}, "sites": [["Ca", "4a", 0, 0.25, 0.125], ["Se", "4b", 0, 0.25, 0.625], ["O", "16f", 0.1319, 0.009, 0.7014]], "relaxed_in": "r²SCAN", "starting_structure": "a calculated one from the Materials Project"}, "ground_state": {"method": "r²SCAN", "program": "our DFT code", "energy_above_hull_meV_per_atom": 0, "magnetic_order": "none"}, "notes_on_the_results": {"notes": ["Aligned by the mean electrostatic potential, HSE06's valence-band top lies 0.84 eV below r²SCAN's, and its conduction-band bottom 0.50 eV above r²SCAN's, whose gap is 4.44 eV with the supercell's settings. The chemical potentials are bounded by the crystal's competing phases, calculated in our DFT code with r²SCAN at 0 K, and by O₂ at 1000 K and 1 bar, with free energies from CODATA and the NIST-JANAF tables. Any lower form of its own formula is ignored.", "p-type limit: 1.88 eV, counted from the valence-band top into the gap. With the Fermi level there, the SeO₄ vacancy (2+) costs nothing. This is with chemical potentials, counted from the elements at 0 K, of −7.00 eV for Ca, −1.10 eV for Se and −0.70 eV for O, in equilibrium with solid CaSeO₃ from the Materials Project and solid Ca₂(Se₂O₅)(SeO₃) from the Materials Project. By these energies the crystal can't form from O₂ at 1000 K and 1 bar (−1.10 eV for O), so the growth that needs the least of that gas is taken, whether or not it is the best. For p-type doping it is usually the worst.", "In that growth, with the Fermi level at the valence-band top, the formation energies, in the order in which the donors would pin it, are −3.76 eV for the SeO₄ vacancy (2+), −2.61 eV for the O vacancy (2+), −0.92 eV for the O vacancy (+, spin 1/2), −1.74 eV for Se on O (4+), −1.31 eV for interstitial Se (4+), −0.05 eV for Ca on O (3+, spin 1/2), 0.00 eV for interstitial Se (3+, spin 1/2), 0.20 eV for Se on O (3+, spin 1/2), 0.27 eV for Se on Ca (2+), 0.44 eV for interstitial Ca (2+), 0.61 eV for Se on O (2+), 1.04 eV for Se on Ca (3+, spin 1/2), 0.73 eV for Ca on O (2+), 2.33 eV for O on Se (4+, spin 1), 2.81 eV for O on Ca (3+, spin 1/2), 3.27 eV for O on Se (3+, spin 1/2), 4.67 eV for O on Ca (4+), 3.34 eV for O on Ca (2+), 4.51 eV for O on Se (2+), 3.65 eV for Se on O (+, spin 1/2), 3.69 eV for interstitial Ca (+, spin 1/2), 4.16 eV for O on Ca (+, spin 1/2), 4.22 eV for Ca on O (+, spin 1/2) and 6.20 eV for O on Se (+, spin 1/2). Where a defect costs more at a greater charge, by these energies it never takes that charge with the Fermi level in the gap. For a lower form of interstitial Se (4+), a lower form of O on Ca (4+), O on Se (5+), Ca on O (4+) and Se on O (6+) there is only a rough estimate from PBEsol, by which each would pin the Fermi level later. Around the SeO₄ vacancy (2+), its 8 nearest Ca (at first 3.57 to 3.85 Å away) move about 0.15 Å outwards, and its 4 nearest Se (at first 3.85 Å away) move about 0.2 Å inwards, counted from where the ion's middle was.", "n-type limit: 1.18 eV, counted from the conduction-band bottom into the gap. With the Fermi level there, the Ca vacancy (2−) costs nothing. This is with chemical potentials, counted from the elements at 0 K, of −5.74 eV for Ca, −2.36 eV for Se and −0.70 eV for O, in equilibrium with solid CaSeO₃ from the Materials Project and solid CaO from the Materials Project. By these energies the crystal can't form from O₂ at 1000 K and 1 bar (−1.10 eV for O), so the growth that needs the least of that gas is taken, whether or not it is the best. For p-type doping it is usually the worst.", "In that growth, with the Fermi level at the conduction-band bottom, the formation energies, in the order in which the acceptors would pin it, are −2.35 eV for the Ca vacancy (2−), −4.18 eV for the Se vacancy (6−), −1.15 eV for interstitial O (2−), −1.49 eV for interstitial O (3−, spin 1/2), −2.47 eV for the Se vacancy (5−, spin 1/2), −1.09 eV for O on Se (4−), −0.55 eV for O on Ca (3−, spin 1/2), −0.70 eV for O on Se (5−, spin 1/2), −0.36 eV for O on Ca (4−), −0.44 eV for O on Se (6−), −0.13 eV for O on Ca (2−, spin 1), −0.10 eV for O on Se (3−, spin 1/2), 2.96 eV for Se on O (4−), 2.04 eV for O on Se (2−), 1.04 eV for interstitial O (−, spin 1/2), 4.43 eV for Se on O (3−, spin 1/2), 4.69 eV for Se on O (2−), 2.75 eV for the Ca vacancy (−, spin 1/2), 3.21 eV for O on Ca (−, spin 1/2), 4.61 eV for O on Se (−, spin 3/2) and 5.77 eV for Se on O (−, spin 1/2). Where a defect costs more at a greater charge, by these energies it never takes that charge with the Fermi level in the gap. For Ca on O (2−), Ca on O (4−) and Se on O (5−) there is only a rough estimate from PBEsol, by which each would pin the Fermi level later. Around the Ca vacancy (2−), its 8 nearest O (at first 2.44 to 2.50 Å away) move about 0.1 Å outwards.", "HSE06 often falls short in a gap this wide. DD-RSH-CAM, a hybrid whose exact exchange follows the crystal's screening in r²SCAN, puts the band edges 8.1 eV apart, by our DFT code and without spin–orbit coupling. In oxides that is often 0.5 eV or more too wide. With its edges in place of HSE06's, the same defects would give a p-type limit of 3.40 eV and an n-type limit of 2.00 eV. That can't be trusted across so large a difference, but the limits from HSE06 are probably too hopeful.", "Interstitial Se (6+), interstitial Se (5+), Se on O (8+), Se on O (7+), Se on Ca (4+) and Se on Ca (+) are left out, since each doesn't hold that charge here, and takes electrons from the valence band or from distant atoms. O on Se (8−) is left out, since it doesn't hold that charge here, and gives electrons to the conduction band or to distant atoms. Whether a defect holds a charge was tested only in PBEsol or r²SCAN, so a state that is left out might be held with the Fermi level between r²SCAN's band edge and HSE06's. One of the runs for O on Se (2+) gave no usable energy, so a cheaper form may have been missed. A hole or an electron in a wide orbital that is made of a band's own states is taken to move with that band's edge from r²SCAN to HSE06. The formation energies above include that change, which is 1.68 eV for O on Ca (4+), 0.84 eV for Se on Ca (3+, spin 1/2) and 0.84 eV for the Ca vacancy (−, spin 1/2).", "A self-trapped electron in the perfect crystal, which isn't counted here, costs nothing with the Fermi level 1.21 eV below the conduction-band bottom, so by this method it pins the Fermi level there first.", "Another form of this crystal is 1 meV per atom lower, so this one may be unstable to a distortion that this supercell can't hold."]}, "run_times": {"this_property": ["Our DFT code, r²SCAN single point (12 atoms, 75 k-points): 6 s on 4 vCPUs (AMD EPYC).", "Our DFT code, HSE06 single point with band energies (12 atoms, 32 k-points, bands at 1 k-point): 21 s on 16 vCPUs (AMD EPYC).", "Our DFT code, r²SCAN single point with band energies (12 atoms, 128 k-points, bands at 4 k-points): 9 s on 4 vCPUs (AMD EPYC).", "Our DFT code, r²SCAN DFPT Γ-point phonons, permittivity and Born charges with their ground state (12 atoms, 75 k-points, further k-points of its own for the field's response): 24 s on 16 vCPUs (Intel Xeon).", "pydefect, finite-size charge corrections, 142 runs: 1 to 4 s each on 4 vCPUs, summing to 5.2 min.", "Our DFT code, r²SCAN DFPT permittivity and Born charges with their ground state (12 atoms, 75 k-points, further k-points of its own for the field's response): 11 s on 16 vCPUs (AMD EPYC).", "Our DFT code, RPA@r²SCAN dielectric matrix at one q-point with its ground state (12 atoms, 9 k-points, 1,334 empty bands, 150 eV screening cutoff): 17 s on 16 vCPUs (AMD EPYC).", "Our DFT code, DD-RSH-CAM single point (12 atoms, 32 k-points): 17 s on 16 vCPUs (AMD EPYC).", "Our DFT code, DD-RSH-CAM's screened stand-in single point with band energies (12 atoms, 32 k-points, bands at 1 k-point): 24 s on 16 vCPUs (AMD EPYC).", "Its runs, timed or not, include those on the perfect crystal, and any on an element, but not those behind its hull of competing phases."]}}